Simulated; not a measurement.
{"formula": "LaFeNi4", "space_group": "P-6m2", "property": "Bader charges", "method": {"name": "r²SCAN, with Bader's analysis of the density", "program": "our DFT code", "known_error": "In our tests on over 100 crystals, our DFT code's and VASP's mean charges of an element differed by 0.01 e in the median, and by about 0.3 e at most, in perchlorates, where our DFT code's match a calculation with all the electrons."}, "notes": ["Sites are numbered by element in the order of the structure's list, and are given only where an element's atoms differ by 0.05 e or more.", "A Bader charge is not an oxidation state: in a salt it's usually smaller, and in an alloy it also counts how the atoms share the space.", "Our own script averages the atoms' charges, and gives any maximum of the density on a bond between two like atoms of a non-metal or metalloid to those atoms.", "Electrons between the atoms, as in an electride, count as an atom's unless the density has a maximum there.", "The remaining notes are on the crystal's structure and ground state.", "r²SCAN puts the magnetic metals Cr, Fe and Co too low in energy beside many of their compounds, so one that has been made can seem unstable, most of all where that element is among its competing phases.", "r²SCAN can give a metal moments that are too large, or that the real one lacks, and can choose the wrong order."], "structure": {"cell": {"a": 5.046, "c": 3.911}, "sites": [["La", "1a", 0, 0, 0], ["Fe", "1c", "1/3", "2/3", 0], ["Ni", "1e", "2/3", "1/3", 0], ["Ni", "3k", 0.5015, 0.4985, 0.5]], "relaxed_in": "r²SCAN", "starting_structure": "a calculated one from the Materials Project"}, "values": {"mean_charges_e": {"La": 1.41, "Fe": 0.17, "Ni": -0.4}, "charges_of_unlike_sites_e": {"Ni1": -0.36, "Ni2": -0.41}, "mean_basin_volumes_Å3": {"La": 19.6, "Fe": 12.3, "Ni": 13.6}}, "ground_state": {"method": "r²SCAN", "program": "our DFT code", "energy_above_hull_meV_per_atom": 46, "magnetic_order": "ferromagnetic"}, "run_times": {"this_property": ["Our DFT code, r²SCAN single point with Bader charges (6 atoms, 1,300 k-points, spin-polarised): 1.8 min on 4 vCPUs (AMD EPYC)."]}}